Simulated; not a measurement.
{"material": "amorphous La₂Si₂O₇", "defect": "interstitial Cu", "method": "These results are calculated by density functional theory, in the hybrid HSE06 unless a key names another functional. The film is modelled by 6 periodic cells, with no surface, which were chosen from 8 for a low energy, a wide gap and few dangling bonds. First the learned potential PET-MAD-S 1.6 quenched them from the melt at about 70 K/ps, with springs to keep hot anions from pairing. r²SCAN then aged each by keeping whichever of over 100 local disturbances lowered it, and r²SCAN+rVV10 relaxed it to zero stress. Plain r²SCAN then relaxed its atoms once more. Each site is a random hollow of a cell. The film only relaxes about the defect, and isn't melted or annealed with it, so an impurity that was there during growth may be bonded otherwise. The search can move the defect by a bond or more, and to another place at each charge. Our plane-wave PAW DFT code relaxed each charge at fixed volume and spin, first in r²SCAN (500 eV) from distorted starts and from the neighbouring charges' structures, and then in HSE06 (450 eV) from the best of those, and at some sites also from the bond that two holes make in the cell with nothing added, at Γ. Spin–orbit coupling and zero-point motion are left out. Charged cells have Kumagai and Oba's correction, and vertical levels that of Gake et al., both in our own code, with the film's dielectric constants from perturbation theory in r²SCAN, at Γ in one to three of its cells. A carrier that is trapped away from the defect gets a point charge of its own, even in a neutral cell. Where such a neutral has one pair and no spin, the defect's point charge is shifted by the dipole of the ions' moves. With a distant carrier the correction is rough, and can be off by more than the error stated below.", "known_error": "In our tests, mostly on vacancies, H and main-group guests in oxides and nitrides, a site's thermodynamic level in HSE06 moved by 0.05 eV in VASP at the same structures (root mean square), by 0.2 in a cell four times as large, and by 0.2 with 60% more starts, which moved a mean of six sites by 0.1. Most hardly moved, and a few by 1 eV or more. Those starts moved HSE06's vertical levels by 0.4 eV, and formation energies in both HSE06 and r²SCAN by 0.2, apart from two sites in Si₃N₄. Where we compared them, HSE06's gaps of such cells lay from about 1.5 eV under measured ones (SiO₂ and AlN) to about 1 over (Nb₂O₅), so whether a level near an edge is in a real film's gap isn't settled.", "check_against_measurements": "In HSE06, eleven vertical levels in amorphous oxides were 0.9 eV from measured absorption, photoemission and detrapping energies (root mean square), which misses our bar of 0.6, though an absorption also has the attraction that these leave out. The error in a change was 1.2 eV, against 2.1 for predicting none. HSE06's thermodynamic levels in two silicate glasses failed against redox potentials in melts: under 80% of pairs were in order, and changes were worse than predicting none. A melt compensates each charge and these cells don't, and the errors follow the defect's charge, by about 1 eV for each unit.", "definitions": "A level is the Fermi level at which two relaxed charges are equal in energy, whatever barrier lies between them. A vertical level keeps the atoms of its first charge, and has no attraction between electron and hole. Each method's edges are its own highest filled and lowest empty levels of the same cell with nothing added. They can be tail states, and they and the film's own traps can lie on the miscoordinated atoms that a fast quench leaves. U is the level at which a charge gains an electron less that at which it loses one. It is given only at sites where every carrier is on or beside the defect, and the spin on the Cu changes in both steps with no bond between anions made or broken, so its mean needn't be the difference of the mean levels. A carrier counts as spread if under about half of it lies in a sphere of 15 atoms' volume. So small a cell can't hold a shallow, hydrogen-like state. A state with no unpaired electron is spin-restricted. Some vertical levels' final states were also tried with two unpaired electrons, of parallel or opposed spins, and the lowest that is on or beside the defect counts. Each method has its own state of each charge, which is the lowest that it found before any correction, except that one with a spread carrier has to be 0.7 eV lower to count, and one with a carrier trapped elsewhere 0.5 eV. Charges that weren't tried can be lower, as the film itself can trap further carriers. A bond is any contact within 0.45 Å of the covalent radii's sum that no third atom bridges at over 80°. But two cations, or two anions, that have two N or O neighbours in common count as bonded only if they share a filled orbital near the gap. Formation energies have the Fermi level at the method's own valence edge, and exchange atoms with fcc Cu. They leave out what the glass itself gained, where undoing the defect shows a gain. If the Cu held all the change, its formal valence would be the charge. An atom's spin or share is that in its Voronoi cell. Where a state lists contacts between the film's cations, two that have an N or O neighbour in common appear only if they share a filled orbital near the gap. A real bond can be missing from that list.", "charges_tried": ["+3", "+2", "+1", "0", "−1"], "site": "5 of 6", "place_angstrom": [3.21, 6.73, 4.76], "the_host_cells_atoms_by_number_of_bonds_in_r2scan": {"La": {"7": 4, "8": 13, "9": 3}, "O": {"2": 2, "3": 37, "4": 31}, "Si": {"4": 20}}, "structure_before_relaxing_made_from_the_r2scan_host": {"lattice_angstrom": [[11.786, 0.058, 0.11], [0.051, 11.281, -0.24], [0.107, -0.241, 11.636]], "positions_angstrom": {"La1": [4.78, 4.21, 3.66], "La2": [4.64, 8.33, 8.77], "La3": [4.33, 10.48, 3.99], "La4": [0.31, 7.92, 4.21], "La5": [5.18, 3.74, 9.41], "La6": [7.48, 11.22, 8.01], "La7": [5.59, -0.11, 11.48], "La8": [0.71, 4.44, 2.29], "La9": [8.58, 6.7, 8.09], "La10": [9.68, 0.58, 11.57], "La11": [11.52, 8.8, 8.54], "La12": [2.45, 5.19, 6.98], "La13": [11.77, 4.0, 9.86], "La14": [10.41, 7.96, 0.88], "La15": [6.3, 6.34, 0.72], "La16": [2.99, 0.35, 8.51], "La17": [12.07, 11.17, 2.31], "La18": [8.87, 5.41, 3.88], "La19": [8.49, 3.2, 6.7], "La20": [7.99, 10.57, 2.6], "O21": [4.79, 10.36, 1.65], "O22": [6.49, 4.02, 1.76], "O23": [2.78, 7.4, 10.29], "O24": [6.23, 8.9, 3.96], "O25": [8.56, 5.87, 1.37], "O26": [8.06, 9.65, 6.59], "O27": [0.55, 6.13, 5.84], "O28": [2.44, 9.76, 0.33], "O29": [11.92, 0.78, 7.49], "O30": [6.97, 8.13, 9.32], "O31": [4.5, 5.45, 10.89], "O32": [4.48, 1.74, 5.13], "O33": [2.77, 1.44, 0.52], "O34": [9.53, 3.14, 4.54], "O35": [11.97, 8.89, 2.26], "O36": [10.41, 8.49, 6.34], "O37": [2.8, 3.29, 2.46], "O38": [3.59, 2.59, 7.53], "O39": [2.21, 9.66, 9.34], "O40": [0.2, 4.15, 7.41], "O41": [1.77, 1.69, 9.85], "O42": [11.02, 6.5, 8.27], "O43": [6.56, 6.21, 3.85], "O44": [0.2, 0.73, 0.2], "O45": [4.75, 5.94, 8.18], "O46": [3.5, 8.15, 1.96], "O47": [9.35, 1.18, 7.39], "O48": [9.44, 8.17, 9.94], "O49": [12.16, 8.43, 10.85], "O50": [7.64, 8.42, 0.37], "O51": [4.57, 5.13, 5.78], "O52": [6.71, 3.13, 4.75], "O53": [9.6, 1.11, 2.65], "O54": [2.24, 4.91, 9.64], "O55": [4.41, 5.82, 2.05], "O56": [9.76, 5.34, 6.28], "O57": [11.77, 2.39, 3.24], "O58": [9.77, 10.25, 0.97], "O59": [2.67, 7.62, 7.2], "O60": [8.24, 7.52, 5.2], "O61": [10.84, 5.45, 0.23], "O62": [4.05, 9.81, 6.74], "O63": [7.81, 10.37, 10.43], "O64": [10.66, 1.94, 9.59], "O65": [0.79, 3.28, 0.23], "O66": [5.9, 7.36, 6.23], "O67": [2.18, 6.11, 0.66], "O68": [10.77, 6.39, 3.15], "O69": [6.58, 1.52, 6.77], "O70": [6.47, 0.42, 4.32], "O71": [4.89, 1.89, 2.09], "O72": [7.13, 4.95, 10.31], "O73": [6.96, 5.07, 7.14], "O74": [2.68, 8.84, 4.7], "O75": [7.47, 2.58, 9.24], "O76": [2.68, 0.6, 3.01], "O77": [1.42, 9.88, 6.72], "O78": [2.5, 3.5, 5.28], "O79": [9.9, 3.74, 2.1], "O80": [10.26, 10.76, 8.91], "O81": [7.21, 1.38, 1.05], "O82": [5.1, -0.34, 9.29], "O83": [2.03, 6.26, 3.23], "O84": [5.51, 2.39, 11.3], "O85": [0.24, 10.82, 4.57], "O86": [9.04, 3.42, 11.34], "O87": [2.29, 0.83, 6.03], "O88": [9.29, 4.47, 8.9], "O89": [9.38, 9.58, 4.1], "O90": [4.91, 8.66, 11.22], "Si91": [6.12, 2.6, 1.15], "Si92": [6.63, 7.56, 4.73], "Si93": [2.94, 5.83, 10.77], "Si94": [0.93, 11.26, 5.9], "Si95": [3.02, 6.6, 2.03], "Si96": [10.56, 0.88, 8.4], "Si97": [10.17, 2.49, 3.23], "Si98": [5.58, 5.83, 6.78], "Si99": [6.15, 1.7, 5.23], "Si100": [3.16, 2.26, 5.98], "Si101": [2.76, 8.93, 6.3], "Si102": [3.22, 1.8, 2.07], "Si103": [3.91, 9.25, 0.87], "Si104": [1.92, 8.78, 10.65], "Si105": [1.44, 1.59, 11.42], "Si106": [9.08, 8.95, 5.56], "Si107": [8.24, 3.81, 9.94], "Si108": [8.0, 8.72, 10.49], "Si109": [11.24, 5.53, 6.93], "Si110": [9.53, 4.71, 0.82], "Cu111": [3.21, 6.73, 4.76]}}, "gap_in_hse06_ev": 5.53, "gap_in_r2scan_ev": 4.51, "levels": [{"charges": "+3/+2", "above_valence_edge_in_hse06_ev": 1.39, "below_conduction_edge_in_hse06_ev": 4.14, "above_valence_edge_in_r2scan_ev": 0.69, "notes_on_hse06": ["Here a carrier lies mainly on the film's atoms beyond the defect's first neighbours at charge +3, in a trap that the film has anyway or that the defect made."]}, {"charges": "+2/+1", "above_valence_edge_in_hse06_ev": 1.35, "below_conduction_edge_in_hse06_ev": 4.18, "above_valence_edge_in_r2scan_ev": 0.77}, {"charges": "+1/0", "above_valence_edge_in_hse06_ev": 4.68, "below_conduction_edge_in_hse06_ev": 0.85, "above_valence_edge_in_r2scan_ev": 3.91}, {"charges": "0/−1", "above_valence_edge_in_hse06_ev": 3.81, "below_conduction_edge_in_hse06_ev": 1.72, "above_valence_edge_in_r2scan_ev": 3.12}, {"charges": "+3/+1", "above_valence_edge_in_hse06_ev": 1.37, "below_conduction_edge_in_hse06_ev": 4.16, "above_valence_edge_in_r2scan_ev": 0.73, "notes_on_hse06": ["Here a carrier lies mainly on the film's atoms beyond the defect's first neighbours at charge +3, in a trap that the film has anyway or that the defect made."]}, {"charges": "+1/−1", "above_valence_edge_in_hse06_ev": 4.25, "below_conduction_edge_in_hse06_ev": 1.28, "above_valence_edge_in_r2scan_ev": 3.51}], "vertical_levels": [{"from_charge": "+2", "to_charge": "+1", "above_valence_edge_in_hse06_ev": 3.12, "below_conduction_edge_in_hse06_ev": 2.41}, {"from_charge": "+1", "to_charge": "+2", "above_valence_edge_in_hse06_ev": -0.25, "below_conduction_edge_in_hse06_ev": 5.78, "notes_on_hse06": ["Here it lies within the valence band."]}, {"from_charge": "0", "to_charge": "+1", "above_valence_edge_in_hse06_ev": 2.65, "below_conduction_edge_in_hse06_ev": 2.88}, {"from_charge": "0", "to_charge": "−1", "above_valence_edge_in_hse06_ev": 5.44, "below_conduction_edge_in_hse06_ev": 0.09}, {"from_charge": "−1", "to_charge": "0", "above_valence_edge_in_hse06_ev": 1.3, "below_conduction_edge_in_hse06_ev": 4.23}], "u_by_charge_in_hse06_ev": {"+1": 3.34, "0": -0.87}, "states_in_hse06": [{"charge": "+3", "unpaired_electrons": 0, "carriers": "some trapped elsewhere in the film", "lowest_of_the_charges_tried_at_fermi_levels": "below 1.37 eV", "formation_energy_in_r2scan_ev": -2.17, "correction_included_in_hse06_ev": 1.55, "bonds_of_the_added_Cu": "O at 1.91, O at 1.92, O at 2.31 Å", "new_bonds_between_anions": ["O35–O58 at 1.45 Å"], "trapped_pairs": [{"what": "two holes, in a new bond", "mainly_on": [{"atom": "O35", "from_the_added_atom_angstrom": 5.1, "bonds": "O at 1.45, La at 2.38, La at 2.44, La at 2.48 Å"}, {"atom": "O58", "from_the_added_atom_angstrom": 5.9, "bonds": "O at 1.45, La at 2.50, La at 2.50, La at 2.61 Å"}]}], "other_minima": [{"uncorrected_energy_over_this_in_hse06_ev": 0.27, "unpaired_electrons": 0}, {"uncorrected_energy_over_this_in_hse06_ev": 0.5, "unpaired_electrons": 2}, {"uncorrected_energy_over_this_in_hse06_ev": 3.28, "unpaired_electrons": 2}], "unpaired_electrons_tried_in_either_method": [0, 2], "starts": {"HSE06": 5, "r²SCAN": 28}, "largest_force_ev_per_angstrom": 0.013, "relaxed_positions_of_atoms_that_moved_over_0.15_angstrom": {"La1": [4.94, 4.25, 3.52], "La2": [4.59, 8.29, 9.01], "La6": [7.63, 11.02, 7.85], "La7": [5.76, -0.28, 11.58], "La9": [8.38, 6.54, 8.38], "La10": [9.59, 0.83, 11.47], "La14": [10.37, 7.7, 0.76], "La15": [6.31, 6.47, 0.52], "La16": [3.22, 0.34, 8.63], "La17": [12.47, 11.45, 2.35], "La18": [9.05, 5.41, 3.81], "La20": [8.2, 10.39, 3.2], "O21": [4.61, 10.37, 1.75], "O22": [6.28, 4.11, 1.43], "O26": [8.59, 8.77, 7.45], "O27": [0.41, 6.15, 5.74], "O28": [2.3, 9.77, 0.41], "O29": [11.81, 0.93, 7.36], "O30": [6.94, 7.92, 9.89], "O33": [2.47, 1.35, 0.76], "O34": [9.42, 3.03, 4.39], "O35": [11.64, 9.17, 2.14], "O36": [10.76, 8.72, 6.03], "O38": [3.74, 2.63, 7.6], "O39": [2.43, 9.7, 9.45], "O41": [1.77, 1.52, 9.89], "O42": [10.79, 6.57, 8.14], "O43": [6.83, 6.2, 3.89], "O44": [0.0, 0.74, 0.22], "O45": [4.66, 6.07, 8.02], "O46": [3.16, 8.22, 2.12], "O47": [9.26, 1.26, 7.52], "O48": [9.49, 8.04, 10.16], "O50": [7.97, 8.7, 0.68], "O51": [4.55, 5.55, 5.51], "O53": [9.6, 0.96, 2.49], "O55": [4.56, 6.1, 2.08], "O56": [9.65, 5.3, 6.18], "O58": [10.34, 9.18, 2.78], "O59": [2.32, 7.65, 7.41], "O60": [8.51, 7.85, 4.88], "O62": [4.02, 9.67, 6.92], "O63": [8.0, 10.35, 10.47], "O66": [6.36, 7.29, 6.3], "O68": [10.97, 6.31, 2.92], "O69": [6.68, 1.32, 6.66], "O70": [6.4, 0.42, 4.15], "O71": [4.92, 1.89, 1.92], "O72": [7.24, 4.99, 10.19], "O73": [6.72, 4.84, 7.19], "O74": [2.65, 8.71, 4.91], "O76": [2.82, 0.76, 3.2], "O77": [1.41, 10.02, 6.86], "O78": [2.64, 3.55, 5.38], "O81": [7.2, 1.57, 0.73], "O82": [5.3, -0.58, 9.39], "O83": [2.14, 6.15, 3.28], "O84": [5.26, 2.27, 11.08], "O85": [0.5, 10.88, 4.52], "O87": [2.36, 0.89, 6.2], "O88": [9.32, 4.31, 8.81], "O89": [8.65, 10.38, 5.42], "O90": [4.84, 8.5, 11.49], "Si91": [5.98, 2.66, 0.84], "Si92": [6.86, 7.58, 4.73], "Si97": [10.1, 2.38, 3.1], "Si101": [2.64, 8.93, 6.53], "Si103": [3.75, 9.25, 1.01], "Si106": [9.19, 8.96, 5.95], "Si108": [8.11, 8.73, 10.7], "Si109": [11.11, 5.58, 6.86], "Cu111": [3.62, 7.06, 4.81]}}, {"charge": "+2", "unpaired_electrons": 1, "carriers": "on or beside the defect", "formation_energy_in_r2scan_ev": -1.48, "correction_included_in_hse06_ev": 0.73, "bonds_of_the_added_Cu": "O at 1.93, O at 1.94, O at 1.96, O at 2.06 Å", "atoms_with_most_spin": [{"atom": "Cu111", "spin": 0.72}], "other_minima": [{"uncorrected_energy_over_this_in_hse06_ev": 2.77, "unpaired_electrons": 1, "carriers": "some trapped elsewhere in the film"}], "unpaired_electrons_tried_in_either_method": [1], "starts": {"HSE06": 2, "r²SCAN": 19}, "largest_force_ev_per_angstrom": 0.026, "relaxed_positions_of_atoms_that_moved_over_0.15_angstrom": {"La1": [4.93, 4.21, 3.52], "La4": [0.08, 8.08, 4.27], "La12": [2.37, 4.96, 7.17], "La15": [6.36, 6.39, 0.5], "O26": [7.98, 9.8, 6.49], "O28": [2.55, 9.77, 0.12], "O29": [11.92, 0.64, 7.57], "O31": [4.49, 5.3, 10.85], "O39": [2.2, 9.46, 9.17], "O43": [6.59, 6.15, 4.02], "O45": [4.66, 5.78, 8.12], "O46": [3.33, 8.19, 1.96], "O51": [4.36, 5.38, 5.58], "O55": [4.62, 5.99, 2.0], "O59": [2.91, 7.47, 6.89], "O73": [6.83, 4.98, 7.01], "O74": [2.69, 8.68, 4.67], "O77": [1.36, 9.74, 6.62], "O78": [2.44, 3.43, 5.43], "O82": [5.06, -0.53, 9.32], "O83": [2.37, 6.17, 3.34], "O84": [5.5, 2.23, 11.24], "O90": [4.99, 8.41, 11.29], "Cu111": [3.21, 6.84, 4.95]}}, {"charge": "+1", "unpaired_electrons": 0, "carriers": "on or beside the defect", "lowest_of_the_charges_tried_at_fermi_levels": "above 1.37 eV and below 4.25 eV", "formation_energy_in_r2scan_ev": -0.71, "correction_included_in_hse06_ev": 0.27, "bonds_of_the_added_Cu": "O at 1.93, O at 1.95, O at 2.24 Å", "unpaired_electrons_tried_in_either_method": [0, 2], "starts": {"HSE06": 1, "r²SCAN": 15}, "largest_force_ev_per_angstrom": 0.038, "relaxed_positions_of_atoms_that_moved_over_0.15_angstrom": {"La6": [7.5, 11.06, 7.99], "La9": [8.4, 6.62, 8.24], "La20": [8.07, 10.68, 2.68], "O24": [6.04, 8.83, 4.11], "O26": [8.36, 9.14, 7.07], "O29": [11.8, 0.84, 7.4], "O30": [6.87, 8.02, 9.5], "O35": [11.83, 8.96, 2.29], "O36": [10.67, 8.63, 6.04], "O39": [2.35, 9.69, 9.4], "O42": [10.8, 6.62, 8.15], "O45": [4.63, 5.99, 8.07], "O51": [4.5, 5.47, 5.58], "O59": [2.41, 7.64, 7.35], "O60": [8.41, 7.75, 4.86], "O62": [4.02, 9.72, 6.87], "O66": [6.3, 7.23, 6.33], "O68": [10.9, 6.35, 3.06], "O69": [6.58, 1.35, 6.75], "O70": [6.33, 0.39, 4.26], "O73": [6.7, 4.8, 7.24], "O74": [2.71, 8.7, 4.84], "O85": [0.43, 10.84, 4.52], "O89": [9.05, 10.24, 4.61], "Si101": [2.68, 8.93, 6.46], "Si106": [9.16, 9.04, 5.66], "Cu111": [3.63, 6.99, 4.77]}}, {"charge": "0", "unpaired_electrons": 1, "carriers": "on or beside the defect", "formation_energy_in_r2scan_ev": 3.2, "bonds_of_the_added_Cu": "O at 2.05, O at 2.06, La at 3.14, La at 3.21 Å", "atoms_with_most_spin": [{"atom": "Cu111", "spin": 0.49}], "unpaired_electrons_tried_in_either_method": [1], "starts": {"HSE06": 1, "r²SCAN": 19}, "largest_force_ev_per_angstrom": 0.015, "relaxed_positions_of_atoms_that_moved_over_0.15_angstrom": {"La4": [0.07, 7.98, 4.18], "O26": [7.9, 9.71, 6.45], "O28": [2.37, 9.56, 0.42], "O30": [7.0, 8.2, 9.17], "O35": [11.81, 8.98, 2.26], "O36": [10.24, 8.45, 6.44], "O46": [3.94, 7.82, 1.5], "O50": [7.48, 8.33, 0.24], "O51": [4.76, 4.73, 6.03], "O54": [2.27, 4.9, 9.49], "O55": [4.29, 5.46, 1.93], "O58": [9.59, 10.21, 0.92], "O66": [5.84, 7.23, 6.17], "O67": [2.15, 6.01, 0.46], "O73": [7.05, 5.1, 7.29], "O82": [5.12, -0.17, 9.22], "O83": [1.97, 6.49, 2.93], "O90": [4.82, 8.98, 10.96], "Si93": [2.97, 5.8, 10.61], "Si95": [3.07, 6.46, 1.77], "Cu111": [3.28, 6.96, 4.43]}}, {"charge": "−1", "unpaired_electrons": 0, "carriers": "on or beside the defect", "lowest_of_the_charges_tried_at_fermi_levels": "above 4.25 eV", "formation_energy_in_r2scan_ev": 6.32, "correction_included_in_hse06_ev": -0.05, "bonds_of_the_added_Cu": "O at 1.96, O at 2.02, Si at 2.14 Å", "other_minima": [{"uncorrected_energy_over_this_in_hse06_ev": 0.18, "unpaired_electrons": 0}], "unpaired_electrons_tried_in_either_method": [0], "starts": {"HSE06": 2, "r²SCAN": 16}, "largest_force_ev_per_angstrom": 0.022, "relaxed_positions_of_atoms_that_moved_over_0.15_angstrom": {"La2": [4.64, 7.78, 8.78], "La3": [4.37, 10.53, 3.74], "La4": [-0.16, 7.95, 4.43], "La5": [4.71, 3.43, 9.42], "La7": [5.63, 0.22, 11.32], "La8": [0.84, 4.62, 2.34], "La9": [8.2, 6.14, 8.45], "La11": [11.19, 8.59, 8.59], "La12": [2.11, 5.2, 6.29], "La14": [10.3, 7.96, 1.0], "La15": [6.36, 6.2, 0.44], "La16": [2.91, 0.17, 8.7], "La18": [8.69, 5.41, 3.83], "La19": [8.63, 3.1, 6.44], "O21": [4.66, 10.38, 1.34], "O22": [6.74, 4.0, 1.95], "O23": [2.59, 7.36, 10.11], "O24": [6.1, 8.91, 3.82], "O25": [8.61, 5.88, 1.18], "O26": [7.63, 9.64, 6.58], "O27": [0.23, 6.78, 6.66], "O28": [2.24, 9.45, 0.36], "O29": [11.96, 0.45, 7.55], "O30": [6.75, 7.56, 9.89], "O31": [4.48, 5.59, 10.55], "O32": [4.48, 1.61, 5.22], "O34": [9.62, 3.2, 4.42], "O35": [11.79, 8.95, 2.46], "O36": [10.08, 8.66, 6.45], "O38": [3.44, 2.47, 7.56], "O39": [1.6, 9.66, 9.4], "O41": [1.86, 1.78, 9.92], "O42": [10.54, 6.17, 8.72], "O43": [6.43, 6.24, 3.73], "O45": [5.35, 5.62, 8.1], "O46": [4.32, 7.87, 0.65], "O48": [9.21, 8.08, 9.97], "O49": [11.96, 8.13, 10.92], "O50": [7.61, 8.5, 0.59], "O51": [4.5, 4.96, 5.72], "O52": [6.68, 3.03, 4.6], "O53": [9.74, 1.19, 2.57], "O54": [2.26, 4.75, 9.65], "O55": [4.56, 5.63, 1.71], "O57": [11.9, 2.51, 3.18], "O59": [2.96, 7.33, 7.09], "O60": [8.1, 7.61, 5.02], "O61": [11.0, 5.55, 0.26], "O62": [4.06, 9.63, 7.25], "O63": [7.49, 10.15, 10.29], "O64": [10.86, 1.83, 9.55], "O66": [5.75, 7.26, 6.07], "O68": [10.48, 6.56, 3.18], "O69": [6.7, 1.62, 6.72], "O72": [7.15, 4.5, 10.16], "O73": [7.18, 5.07, 6.46], "O74": [3.09, 8.86, 4.83], "O75": [7.86, 1.8, 9.93], "O77": [1.46, 9.55, 6.67], "O78": [2.34, 3.16, 5.22], "O79": [10.02, 3.88, 2.08], "O80": [10.11, 10.72, 8.97], "O82": [5.04, 0.9, 9.27], "O83": [1.43, 6.01, 4.24], "O84": [5.58, 2.64, 11.52], "O85": [0.31, 10.67, 4.6], "O86": [9.34, 3.44, 11.28], "O87": [2.37, 0.56, 6.14], "O88": [9.05, 3.89, 8.68], "O89": [9.19, 9.8, 4.24], "O90": [4.39, 9.56, 10.45], "Si91": [6.23, 2.65, 1.31], "Si92": [6.49, 7.59, 4.61], "Si94": [1.01, 10.98, 5.96], "Si95": [3.45, 6.8, 1.65], "Si97": [10.31, 2.58, 3.11], "Si98": [5.68, 5.65, 6.52], "Si100": [3.11, 2.07, 6.03], "Si101": [2.94, 8.79, 6.44], "Si103": [3.89, 9.4, 0.34], "Si104": [1.64, 8.64, 10.62], "Si106": [8.76, 9.05, 5.61], "Si107": [8.28, 3.34, 10.0], "Si108": [7.83, 8.59, 10.64], "Si109": [11.03, 5.65, 7.24], "Si110": [9.7, 4.78, 0.77], "Cu111": [2.76, 7.38, 3.6]}}]}